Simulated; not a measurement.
{"material": "amorphous SiO₂/largely crystalline HfO₂ with an oxide layer of 50% Nb and 50% P", "family": "dipole layers between amorphous silica and largely crystalline hafnia", "design": {"dopant": "P", "codopant": "Nb", "share": 50}, "added_cations_1e14_per_cm2": {"Nb": 3.63, "P": 3.63}, "method": "Learned potentials made this structure. NEP89 quenched the two films, and PET-MAD relaxed them, and then, with every mass set to 25 u, melted the middle of the stack at 5000 K, held it at 3200 K for 4.5 ps, cooled it to 1400 K in 9 ps and then to 100 K, and relaxed it. r²SCAN at 500 eV (PAW, Γ point, dipole correction) then relaxed it for up to 12 steps, towards 0.12 eV/Å. Atoms tagged 0 stayed where the potentials put them, and those tagged 2 moved as one body. The undoped stacks' and crystalline oxides' values were calculated beforehand in the DFT code, with the same PAW files. A threshold shift is the vacuum step of a blank, which is the same stack with a layer of HfO₂, less this stack's. In trials with P alone, no chain of bonds joined the silica to the hafnia in 3 of 16 cells. The shift of such a cell is that of two separate faces with the oxide between them, and not of a bonded gate stack.", "check_against_measurements": "This method missed its check: for six elements, differences between mean shifts were 0.32 V off, where 0.25 was allowed and predicting no change gives 0.44. That supports a large change's direction, and not its size. The other quantities are unchecked. No measured shift was compared for Nb. No measured shift was compared for P.", "limits": "There is no silicon channel, gate metal or fixed charge, and the layer was put at the interface by hand. The potentials have no explicit long-range electrostatics. PET-MAD's energies favour large dipoles more than r²SCAN's do, so it probably exaggerates differences between layers. The slab's free faces can set its gap. The melt's height is fixed by an assumed volume for each oxide, which the added thickness mostly repeats.", "note": "This is one small glass. Its step scatters from glass to glass by 0.6 to 1.2 V, depending on the layer, so only the mean of many is a prediction. A state's shares are as the DFT code divides it among the atoms, and another division would give other shares.", "zero_of_the_shifts": "The blank only adds HfO₂ to HfO₂, which should shift nothing, yet its vacuum step lies 0.26 ± 0.05 V from that of the stack with no layer, for an unknown cause. So the zero of these shifts is unsure by about that much, and those from the blank were mostly more negative than the measured ones.", "threshold_shift_of_all_cells_V": {"mean": -0.368, "standard_error": 0.099, "cells": 125, "mean_from_the_stack_with_no_layer": -0.098}, "r2SCAN": {"vacuum_step_hafnia_less_silica_eV": -0.99, "slab_gap_eV": 3.38, "highest_filled_state_shares": {"O": 0.95, "Si": 0.0, "Hf": 0.05, "Nb": 0.01, "P": 0.0}, "lowest_empty_state_shares": {"O": 0.31, "Si": 0.01, "Hf": 0.01, "Nb": 0.65, "P": 0.01}, "threshold_shift_V": -0.112, "largest_force_left_eV_per_angstrom": 0.064, "dopants": {"Nb": {"effective_coordination_number": 4.7, "oxygen_bond_angstrom": 1.911, "share_of_its_oxygens_on_Si": 0.25, "share_of_its_oxygens_on_Hf": 0.55}, "P": {"effective_coordination_number": 3.93, "oxygen_bond_angstrom": 1.538, "share_of_its_oxygens_on_Si": 0.25, "share_of_its_oxygens_on_Hf": 0.5}}, "Si_O_Si_bridges": 43, "oxygens_on_one_Si": 10, "O_O_bonds": 0}, "structure_from_the_learned_potentials": {"cell_angstrom": [10.5, 10.5, 30.0], "elements": "O Si O Si O O Si Si O Si O Si O O O O Si O O O O Si Si O O O Si O O O O O Si O O O O Si O O O O Si O O Si Si Si O O O Si O O Si O O O O O O Si Si O O O O O Si Si Si Si O O O O O Hf O Hf O Hf O O O O Hf O O O Hf O O O Hf Hf O O O O O Hf O O O Hf O O O O O Hf Hf Hf Hf Hf Hf O O Hf O O O O Hf Hf O Hf O O Hf O Hf O O O O Hf Hf Hf O O O O O O O Nb O P O O P O O P O Nb Nb O O O O O O O P O O Nb O O", "tags": "1100011110000011101010000110011010101000100101000000110010011111111111001212111211112212122112111112212212221221121221222122121222221111221212111111111111111111111111111111", "positions_angstrom": [[3.17, 1.881, 11.739], [6.31, 4.63, 11.358], [5.775, 4.204, 5.526], [0.482, 7.724, 6.17], [7.397, 4.171, 7.536], [2.778, 3.741, 9.961], [5.931, 0.875, 10.09], [3.051, 9.532, 14.592], [5.965, 0.875, 11.727], [7.151, 4.893, 6.089], [1.87, 5.605, 8.405], [2.647, 4.184, 8.415], [4.549, 8.046, 6.427], [10.038, 4.964, 7.401], [6.616, 2.245, 9.528], [4.602, 8.307, 10.088], [5.753, 7.168, 9.853], [0.224, 9.252, 5.625], [7.291, 7.772, 9.845], [6.677, 8.81, 7.54], [5.098, 3.572, 11.186], [1.114, 0.074, 6.078], [10.056, 5.0, 5.77], [2.691, 8.866, 8.33], [0.391, 0.531, 7.446], [1.717, 6.212, 13.662], [3.504, 3.399, 11.358], [0.072, 7.45, 7.745], [1.223, 1.496, 5.296], [10.065, 5.763, 9.857], [2.502, 10.478, 13.399], [8.544, 4.627, 5.265], [3.553, 9.49, 9.642], [0.797, 4.043, 5.289], [2.976, 4.404, 12.535], [3.434, 2.932, 5.581], [7.032, 10.27, 9.783], [5.918, 7.465, 7.058], [4.088, 4.281, 7.68], [10.306, 6.548, 5.287], [4.244, 6.032, 13.915], [8.363, 1.619, 7.631], [0.286, 5.98, 8.426], [9.96, 3.463, 11.173], [2.669, 10.062, 6.131], [7.217, 0.804, 12.738], [9.507, 0.617, 8.253], [7.537, 9.067, 8.886], [5.611, 6.534, 8.351], [2.092, 7.518, 6.118], [8.942, 9.605, 8.358], [4.738, 3.371, 6.483], [8.522, 1.483, 12.093], [9.788, 1.223, 9.732], [7.131, 2.637, 8.021], [1.788, 3.089, 7.543], [10.134, 1.436, 18.493], [5.706, 2.26, 7.254], [6.842, 6.506, 6.121], [6.803, 4.505, 12.896], [6.058, 1.428, 16.989], [9.865, 1.832, 11.219], [5.054, 7.338, 14.584], [5.63, 6.074, 11.016], [9.581, 6.038, 14.665], [2.491, 9.962, 10.788], [5.937, 4.392, 17.571], [0.669, 1.153, 11.905], [2.199, 0.598, 11.948], [9.181, 4.882, 10.906], [1.808, 2.898, 5.905], [3.081, 8.616, 6.765], [0.486, 10.451, 16.763], [2.032, 9.032, 24.731], [3.336, 4.851, 18.783], [5.532, 9.03, 24.727], [3.836, 7.513, 18.783], [0.13, 7.721, 20.81], [8.198, 9.832, 18.309], [3.783, 2.632, 24.293], [9.912, 7.2, 18.936], [4.035, 0.969, 20.518], [4.56, 10.214, 18.612], [4.256, 2.212, 18.99], [3.785, 4.102, 22.902], [7.284, 4.101, 22.911], [8.055, 6.369, 19.671], [2.041, 6.589, 24.675], [5.047, 5.478, 20.873], [0.282, 4.105, 22.914], [7.282, 2.628, 24.297], [0.951, 2.518, 16.619], [5.602, 10.305, 21.083], [9.032, 6.588, 24.682], [3.351, 6.469, 20.364], [0.349, 0.96, 20.523], [1.873, 8.509, 15.039], [1.422, 6.044, 16.583], [2.049, 7.861, 20.894], [2.036, 3.781, 24.723], [7.286, 1.376, 22.711], [2.183, 4.197, 17.144], [3.79, 6.63, 22.716], [0.275, 1.379, 22.716], [3.587, 10.404, 15.872], [5.535, 5.219, 23.199], [0.28, 9.35, 22.917], [7.285, 6.628, 22.72], [6.611, 7.909, 19.182], [3.781, 9.35, 22.91], [9.03, 3.779, 24.731], [7.955, 1.378, 17.614], [5.12, 4.033, 19.44], [3.784, 7.881, 24.303], [9.954, 9.022, 17.906], [0.282, 7.884, 24.31], [9.032, 5.22, 23.206], [2.19, 0.23, 21.099], [5.534, 1.336, 24.663], [7.282, 7.88, 24.307], [3.781, 1.375, 22.711], [8.971, 0.197, 21.144], [7.284, 9.348, 22.912], [5.534, 6.586, 24.676], [5.181, 8.415, 17.839], [0.281, 2.632, 24.301], [3.603, 2.805, 16.678], [5.533, 10.464, 23.194], [0.284, 6.631, 22.725], [9.03, 9.031, 24.735], [2.031, 10.467, 23.2], [5.53, 3.778, 24.723], [7.412, 9.669, 20.254], [4.99, 7.287, 16.178], [7.268, 1.33, 19.504], [9.473, 5.54, 20.943], [2.03, 1.34, 24.667], [9.031, 10.468, 23.2], [7.465, 2.648, 20.96], [2.035, 5.221, 23.201], [8.522, 8.099, 20.855], [9.028, 1.337, 24.674], [1.56, 2.639, 20.505], [1.813, 5.263, 21.074], [7.718, 9.886, 13.526], [4.51, 0.346, 9.465], [9.501, 2.813, 20.741], [4.219, 1.191, 17.216], [7.219, 4.406, 19.951], [0.856, 1.259, 17.472], [4.296, 8.645, 13.989], [5.42, 2.675, 21.022], [7.351, 4.597, 17.029], [7.651, 4.508, 10.423], [6.609, 1.251, 14.233], [2.89, 5.256, 13.842], [7.3, 4.82, 15.502], [7.897, 5.77, 13.876], [0.661, 7.027, 15.286], [8.944, 5.79, 12.227], [8.409, 0.492, 15.798], [2.715, 4.385, 15.05], [6.602, 7.134, 14.009], [0.614, 4.368, 18.549], [0.273, 9.512, 19.699], [2.121, 1.04, 18.293], [7.244, 10.448, 14.96], [6.382, 9.514, 15.734], [8.213, 3.345, 17.288], [0.446, 4.099, 20.32], [7.988, 5.823, 17.692], [9.926, 8.073, 16.179]]}, "structure_after_r2SCAN": {"cell_angstrom": [10.5, 10.5, 30.0], "elements": "O Si O Si O O Si Si O Si O Si O O O O Si O O O O Si Si O O O Si O O O O O Si O O O O Si O O O O Si O O Si Si Si O O O Si O O Si O O O O O O Si Si O O O O O Si Si Si Si O O O O O Hf O Hf O Hf O O O O Hf O O O Hf O O O Hf Hf O O O O O Hf O O O Hf O O O O O Hf Hf Hf Hf Hf Hf O O Hf O O O O Hf Hf O Hf O O Hf O Hf O O O O Hf Hf Hf O O O O O O O Nb O P O O P O O P O Nb Nb O O O O O O O P O O Nb O O", "tags": "1100011110000011101010000110011010101000100101000000110010011111111111001212111211112212122112111112212212221221121221222122121222221111221212111111111111111111111111111111", "positions_angstrom": [[3.189, 1.932, 11.728], [6.339, 4.662, 11.357], [5.775, 4.204, 5.526], [0.482, 7.724, 6.17], [7.397, 4.171, 7.536], [2.792, 3.745, 9.949], [5.926, 0.877, 10.068], [3.213, 9.64, 14.527], [5.954, 0.878, 11.704], [7.151, 4.893, 6.089], [1.87, 5.605, 8.405], [2.647, 4.184, 8.415], [4.549, 8.046, 6.427], [10.038, 4.964, 7.401], [6.619, 2.246, 9.52], [4.607, 8.327, 10.073], [5.754, 7.182, 9.848], [0.224, 9.252, 5.625], [7.294, 7.776, 9.841], [6.677, 8.81, 7.54], [5.136, 3.594, 11.172], [1.114, 0.074, 6.078], [10.056, 5.0, 5.77], [2.691, 8.866, 8.33], [0.391, 0.531, 7.446], [1.796, 6.359, 13.523], [3.542, 3.441, 11.339], [0.072, 7.45, 7.745], [1.223, 1.496, 5.296], [10.067, 5.775, 9.84], [2.546, 10.53, 13.357], [8.544, 4.627, 5.265], [3.557, 9.507, 9.627], [0.797, 4.043, 5.289], [3.025, 4.506, 12.456], [3.434, 2.932, 5.581], [7.026, 10.271, 9.772], [5.918, 7.465, 7.058], [4.088, 4.281, 7.68], [10.306, 6.548, 5.287], [4.325, 6.181, 13.75], [8.363, 1.619, 7.631], [0.286, 5.98, 8.426], [9.974, 3.474, 11.135], [2.669, 10.062, 6.131], [7.221, 0.83, 12.695], [9.507, 0.617, 8.253], [7.537, 9.067, 8.886], [5.611, 6.534, 8.351], [2.092, 7.518, 6.118], [8.942, 9.605, 8.358], [4.738, 3.371, 6.483], [8.521, 1.515, 12.047], [9.804, 1.223, 9.722], [7.131, 2.637, 8.021], [1.788, 3.089, 7.543], [10.377, 1.616, 18.37], [5.706, 2.26, 7.254], [6.842, 6.506, 6.121], [6.86, 4.562, 12.878], [6.274, 1.622, 16.873], [9.878, 1.849, 11.198], [5.159, 7.442, 14.463], [5.637, 6.094, 11.009], [9.671, 6.201, 14.564], [2.502, 10.006, 10.762], [6.146, 4.497, 17.463], [0.683, 1.182, 11.886], [2.22, 0.648, 11.919], [9.188, 4.884, 10.871], [1.808, 2.898, 5.905], [3.081, 8.616, 6.765], [0.643, 10.65, 16.588], [2.26, 9.189, 24.577], [3.546, 5.027, 18.639], [5.76, 9.187, 24.573], [4.085, 7.695, 18.649], [0.326, 7.889, 20.67], [8.445, 10.009, 18.18], [4.011, 2.79, 24.139], [10.089, 7.377, 18.788], [4.254, 1.124, 20.372], [4.798, 10.39, 18.452], [4.435, 2.377, 18.852], [4.013, 4.259, 22.748], [7.512, 4.258, 22.757], [8.25, 6.54, 19.537], [2.269, 6.746, 24.522], [5.281, 5.652, 20.72], [0.51, 4.262, 22.761], [7.51, 2.785, 24.144], [1.153, 2.7, 16.484], [5.824, 10.462, 20.936], [9.26, 6.745, 24.529], [3.576, 6.633, 20.21], [0.57, 1.106, 20.376], [2.1, 8.583, 15.037], [1.511, 6.195, 16.488], [2.244, 7.989, 20.714], [2.264, 3.938, 24.569], [7.514, 1.533, 22.558], [2.365, 4.381, 17.033], [4.019, 6.787, 22.563], [0.503, 1.536, 22.563], [3.791, 10.56, 15.742], [5.763, 5.376, 23.045], [0.508, 9.508, 22.763], [7.513, 6.786, 22.566], [6.837, 8.1, 19.012], [4.009, 9.507, 22.756], [9.258, 3.936, 24.577], [8.154, 1.529, 17.482], [5.326, 4.184, 19.312], [4.012, 8.038, 24.15], [10.176, 9.185, 17.762], [0.51, 8.041, 24.157], [9.26, 5.377, 23.053], [2.414, 0.378, 20.948], [5.762, 1.493, 24.509], [7.51, 8.038, 24.153], [4.009, 1.532, 22.557], [9.2, 0.338, 20.992], [7.512, 9.505, 22.759], [5.762, 6.743, 24.523], [5.401, 8.593, 17.66], [0.509, 2.789, 24.147], [3.788, 2.978, 16.539], [5.761, 10.621, 23.04], [0.512, 6.788, 22.571], [9.258, 9.188, 24.581], [2.259, 10.624, 23.046], [5.758, 3.935, 24.57], [7.625, 9.824, 20.11], [5.096, 7.373, 16.054], [7.495, 1.495, 19.368], [9.701, 5.714, 20.786], [2.258, 1.497, 24.514], [9.259, 10.625, 23.047], [7.684, 2.816, 20.825], [2.263, 5.378, 23.047], [8.721, 8.248, 20.728], [9.256, 1.494, 24.52], [1.78, 2.78, 20.328], [2.059, 5.389, 20.932], [7.748, 9.927, 13.482], [4.514, 0.356, 9.421], [9.714, 2.973, 20.634], [4.417, 1.372, 17.076], [7.434, 4.564, 19.816], [1.063, 1.428, 17.315], [4.464, 8.792, 13.88], [5.64, 2.83, 20.877], [7.559, 4.717, 16.934], [7.659, 4.522, 10.39], [6.646, 1.298, 14.189], [2.971, 5.414, 13.721], [7.455, 4.883, 15.404], [7.988, 5.864, 13.812], [0.781, 7.174, 15.176], [8.996, 5.829, 12.16], [8.551, 0.598, 15.659], [2.833, 4.574, 14.953], [6.704, 7.24, 13.896], [0.809, 4.532, 18.432], [0.501, 9.672, 19.549], [2.349, 1.159, 18.083], [7.343, 10.532, 14.918], [6.53, 9.613, 15.765], [8.462, 3.497, 17.186], [0.66, 4.249, 20.202], [8.16, 5.978, 17.552], [10.06, 8.27, 16.016]]}, "run_times": ["melt and quench of 2 cells with the learned potential PET-MAD, 64 runs (172 atoms): 2,159 to 6,848 s each on 4 vCPUs (AMD EPYC, Intel Xeon).", "r²SCAN relaxation, 127 runs (172 atoms): 137 to 785 s each on 16 vCPUs (AMD EPYC, Intel Xeon).", "HSE06 single point, 4 runs (172 atoms): 536 to 922 s each on 16 vCPUs (AMD EPYC, Intel Xeon)."]}